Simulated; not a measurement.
{"formula": "ZnGa2Br8", "space_group": "C2/m", "property": "Bader charges", "method": {"name": "r²SCAN+rVV10, with Bader's analysis of the density", "program": "our DFT code", "known_error": "In our tests on over 100 crystals, our DFT code's and VASP's mean charges of an element differed by 0.01 e in the median, and by about 0.3 e at most, in perchlorates, where our DFT code's match a calculation with all the electrons."}, "notes": ["A Bader charge is not an oxidation state: in a salt it's usually smaller, and in an alloy it also counts how the atoms share the space.", "Our own script averages the atoms' charges, and gives any maximum of the density on a bond between two like atoms of a non-metal or metalloid to those atoms.", "The remaining notes are on the crystal's structure and ground state.", "The gap of a halide in r²SCAN+rVV10 is typically 25 to 35% too narrow, by our tests."], "caution": "The crystal's structure or ground state is in some doubt; see the notes after the results.", "values": {"mean_charges_e": {"Zn": 1.09, "Ga": 1.4, "Br": -0.49}, "mean_basin_volumes_Å3": {"Zn": 11.6, "Ga": 12.6, "Br": 36.5}}, "structure": {"cell": {"a": 13.263, "b": 7.972, "c": 6.25, "beta": 91.63}, "sites": [["Zn", "2a", 0, 0, 0], ["Ga", "4i", 0.1764, 0, 0.6178], ["Br", "4i", 0.1734, 0, 0.2433], ["Br", "4i", 0.3417, 0, 0.7313], ["Br", "8j", 0.0821, 0.2248, 0.7628]], "relaxed_in": "r²SCAN+rVV10", "starting_structure": "a calculated one from the Alexandria database"}, "ground_state": {"method": "r²SCAN+rVV10", "program": "our DFT code", "energy_above_hull_meV_per_atom": 11, "magnetic_order": "none"}, "notes_on_the_results": {"notes": ["The remaining notes are on the crystal's structure and ground state.", "The crystal's relaxation moved far from the starting structure."]}, "run_times": {"this_property": ["Our DFT code, r²SCAN+rVV10 single point with Bader charges (11 atoms, 120 k-points): 16 s on 16 vCPUs (Intel Xeon)."]}}